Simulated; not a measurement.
{"formula": "NbCoCuAl", "space_group": "F-43m", "property": "orbital make-up of the electronic states", "method": {"name": "r²SCAN, with Löwdin's projections of the states", "program": "our DFT code", "known_error": "In our tests on 61 crystals, our DFT code and VASP agreed within 0.05 eV on a centre and 1 point on a share nine times in ten, but another choice of orbitals often changes a share by 10 to 60% of itself, and typically moves a centre by 0.1 eV, or by 0.3 for an early metal's d and 0.7 for a metal's p."}, "notes": ["Our DFT code projects the states on free atoms' orbitals, made orthogonal by Löwdin's method, and our own script averages over energy, so counts and shares are approximate.", "A shell's centre is the mean energy of the middle 80% of its filled states, over all its element's atoms, and its marks are the means around their 10% and 90% points. Its count includes its share of the bonds, so a formally empty shell has one too.", "Energies are from the Fermi level, and states are counted down to −12 eV, or −17 for Nb 4d and Al 3p. A shell may have gaps between its marks, so its centre is a mean and needn't be a level. Weight in a distant band can pull a mark far out, and the centre too.", "Densities of states are of both spins, and are converged to about 5%, except beside narrow peaks and in dips. Those at the Fermi level are averaged over about 0.1 eV, so beside a steep edge they take in its tail.", "The rest of the states lies in shells that aren't named, such as most elements' outer s, or in no orbital, as between the atoms. Most metals' empty p shells aren't projected on, so their neighbours' counts and shares take in part of that weight.", "The remaining notes are on the crystal's structure and ground state.", "r²SCAN puts the magnetic metals Cr, Fe and Co too low in energy beside many of their compounds, so one that has been made can seem unstable, most of all where that element is among its competing phases."], "caution": "The crystal's structure or ground state is in some doubt; see the notes after the results.", "structure": {"cell": {"a": 5.989}, "sites": [["Nb", "4a", 0, 0, 0], ["Co", "4c", 0.25, 0.25, 0.25], ["Cu", "4d", 0.75, 0.75, 0.75], ["Al", "4b", 0.5, 0.5, 0.5]], "relaxed_in": "r²SCAN", "starting_structure": "a calculated one from the Open Quantum Materials Database"}, "values": {"filled_shells": {"Nb 4d": {"electrons_per_atom": 4.5, "centre_eV": -2.96, "lower_mark_eV": -5.7, "upper_mark_eV": -0.6}, "Co 3d": {"electrons_per_atom": 7.9, "centre_eV": -2.25, "lower_mark_eV": -3.9, "upper_mark_eV": -1.0}, "Cu 3d": {"electrons_per_atom": 9.7, "centre_eV": -3.82, "lower_mark_eV": -4.8, "upper_mark_eV": -2.2}, "Al 3p": {"electrons_per_atom": 2.6, "centre_eV": -3.64, "lower_mark_eV": -6.3, "upper_mark_eV": -1.0}}, "states_at_the_fermi_level_per_eV_per_atom": 0.11, "mean_states_per_eV_per_atom_in_ranges_from_the_fermi_level": {"−1.5 to 0 eV": 0.64, "−0.3 to 0 eV": 0.38, "0 to 0.3 eV": 0.13, "0 to 1.5 eV": 0.74}, "shares_at_the_fermi_level_percent": {"Co 3d": 49, "Nb 4d": 27, "Al 3p": 9, "Cu 3d": 8, "the rest": 7}, "states_at_the_fermi_level_per_eV_per_atom_of_its_element": {"Nb 4d": 0.12, "Co 3d": 0.21, "Cu 3d": 0.033, "Al 3p": 0.04}}, "ground_state": {"method": "r²SCAN", "program": "our DFT code", "energy_above_hull_meV_per_atom": 110, "magnetic_order": "antiferromagnetic"}, "notes_on_the_results": {"notes": ["Within 1.5 eV of the Fermi level the density of states, per eV and atom and averaged over about 0.1 eV, is highest (1.41) at +1.20 eV. Within 1.5 eV of the Fermi level it is lowest (0.086) at +0.10 eV.", "The remaining notes are on the crystal's structure and ground state.", "Only some starts reach its moments, and DFT often gives such a metal moments that the real one lacks, so this one's may not be real.", "In its magnetic order, a distortion shifts atoms by up to 0.01 Å, which is averaged out in the structure that is given."]}, "run_times": {"this_property": ["Our DFT code, r²SCAN single point with density of states (8 atoms, 10×10×10 k-mesh, 18×18×18 k-mesh for the density of states, spin-polarised): 70 s on 16 vCPUs (AMD EPYC)."]}}